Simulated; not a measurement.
{"formula": "La2Ni3CuSi4", "space_group": "P-4m2", "property": "relaxed structure and formation energy", "method": {"name": "r²SCAN", "program": "dft", "known_error": "On alloys and other crystals with few anions or none in our tests, it missed measured formation enthalpies by 0.05 eV per atom and volumes by 1.5% on average. Its competing phases and elements may have used any of our builds. Put on one zero, their energies agreed within 0.13 meV per atom in nine of ten, but about one magnetic run in fifty ended in another state."}, "notes": ["A learned potential took the relaxation's first steps, and DFT finished it. No distortion of lower symmetry was looked for, except any that an order of spins or orbitals brings, so the crystal may be unstable against one.", "The hull is built from a list of measured and predicted phases of these elements, in the same method. Most of those were relaxed by a learned potential and then loosely by DFT, which in a few left the potential's cell as it was.", "In our tests the cohesive energies of 22 transition metals missed by 0.4 eV per atom on average, and a compound carries its elements' errors in proportion.", "The states at the Fermi level are averaged over about 0.1 eV.", "A label such as Ni1 counts that element's sites, in the structure's order.", "The formation energy is relative to double hcp La, ferromagnetic fcc Ni, fcc Cu and diamond Si.", "Our list of phases has no other structure of this formula, so none was compared."], "structure": {"cell": {"a": 4.098, "c": 9.701}, "sites": [["La", "2g", 0, 0.5, 0.2519], ["Ni", "1a", 0, 0, 0], ["Ni", "2g", 0, 0.5, 0.6189], ["Cu", "1b", 0.5, 0.5, 0], ["Si", "1c", 0.5, 0.5, 0.5], ["Si", "1d", 0, 0, 0.5], ["Si", "2g", 0, 0.5, 0.8714]], "relaxed_in": "r²SCAN", "before_relaxation": {"source": "a calculated one from the Alexandria database", "space_group": "P-4m2", "cell": {"a": 4.118, "c": 9.709}, "sites": [["La", "2g", 0, 0.5, 0.2521], ["Ni", "1a", 0, 0, 0], ["Ni", "2g", 0, 0.5, 0.6192], ["Cu", "1b", 0.5, 0.5, 0], ["Si", "1c", 0.5, 0.5, 0.5], ["Si", "1d", 0, 0, 0.5], ["Si", "2g", 0, 0.5, 0.8692]]}}, "values": {"formation_energy_eV_per_atom": -0.733, "energy_above_hull_meV_per_atom": 7, "cohesive_energy_eV_per_atom": 5.17, "band_gap_eV": 0.0, "states_at_fermi_level_per_eV_per_atom": 0.45, "unenhanced_sommerfeld_coefficient_mJ_per_K2_per_mol_of_atoms": 1.06, "density_g_per_cm3": 6.42, "volume_Å3_per_atom": 16.29, "magnetic_order": "none", "dimensions_of_bonding": 3, "is_polar": false, "nearest_neighbours_Å": {"Ni–Si": 2.35, "Cu–Si": 2.4, "La–Si": 3.13}, "neighbours": {"La": "8 Si (4 at 3.13 and 4 at 3.16 Å), 6 Ni (4 at 3.16 and 2 at 3.19 Å) and 2 Cu at 3.19 Å [1 more Si at 3.69 Å]", "Ni1": "4 Si at 2.40 Å, 4 Cu at 2.90 Å and 4 La at 3.19 Å", "Ni2": "5 Si (4 at 2.35 and 1 at 2.45 Å) and 4 La at 3.16 Å", "Cu": "4 Si at 2.40 Å, 4 Ni at 2.90 Å and 4 La at 3.19 Å", "Si1 and Si2": "4 Ni at 2.35 Å, 4 Si at 2.90 Å and 4 La at 3.16 Å", "Si3": "3 Ni (2 at 2.40 and 1 at 2.45 Å), 2 Cu at 2.40 Å and 4 La at 3.13 Å [1 more La at 3.69 Å]"}, "shortest_distances_of_other_pairs_Å": {"Ni–Ni": 3.7}, "lowest_mixture_of_other_formulas": [{"formula": "LaNi2Si2", "space_group": "I4/mmm", "share_of_atoms": 0.5, "formation_energy_eV_per_atom": -0.778, "structure_is_from": "the Materials Project"}, {"formula": "LaNiCuSi2", "space_group": "P4/nmm", "share_of_atoms": 0.5, "formation_energy_eV_per_atom": -0.702, "structure_is_by_analogy": true}], "energy_above_that_mixture_meV_per_atom": 7}, "notes_on_the_results": {"notes": ["The relaxed crystal is itself among the listed phases, one from Alexandria.", "No lower state came from starting with parallel or opposed spins. The first, coarse run had moments, which died in the relaxation."]}, "run_times": {"relaxation_and_ground_state": ["The learned potential PET-OMat, first guess at the structure, which DFT may not use (10 atoms): 9 s on 4 vCPUs (AMD EPYC).", "r²SCAN single point, 10 runs: from 11 s (10 atoms, 196 k-points, light settings) to 50 s (20 atoms, 100 k-points, spin-polarised, light settings) on 4 vCPUs (AMD EPYC), summing to 4.0 min.", "r²SCAN single point (20 atoms, 128 k-points, spin-polarised, light settings): 23 s on 16 vCPUs (AMD EPYC).", "r²SCAN relaxation, 2 runs (10 atoms, 256 k-points, spin-polarised, 5 steps): 15 to 18 s each on 16 vCPUs (AMD EPYC).", "r²SCAN single point with band energies (10 atoms, 256 k-points, bands at 148 k-points): 15 s on 16 vCPUs (AMD EPYC).", "Together these used 35 vCPU-minutes."]}}